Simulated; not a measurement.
{"material": "amorphous Ta₀.₉Al₀.₁O₂.₀₆N₀.₂₃ on 4H-SiC", "family": "amorphous insulators on GaN and silicon carbide", "design": {"channel": "4H-SiC", "host": "Ta", "guest": "Al", "share": 0.1, "nitrogen": 0.1}, "what": "one periodic stack of amorphous Ta₀.₉Al₀.₁O₂.₀₆N₀.₂₃ and 4H-SiC(0001), with two interfaces", "formula": "Al3Ta27C120H24N8O72Si120", "method": "Quenched from the melt with the learned potential PET-MAD, and partly relaxed in r²SCAN with the channel's inner planes held. The barriers use this stack's line-up, HSE06 edges for the channel, and dielectric-dependent PBE0 edges for the vibrating glass. The channel is two mirrored halves, whose backs are capped with hydrogen and face each other across a gap.", "check_against_measurements": {"summary": "Barriers for holes were compared with 18 photoemission values from three groups, mostly of simple oxides on GaN. A change of insulator within one group's values was 0.63 eV off, against 1.03 eV for predicting no change, but among the metal oxides alone it was hardly better than predicting no change. Barriers for electrons failed the same check (1.6 eV off, no better than no change), and oxynitrides, the interface's own dipole and the other properties are unchecked.", "properties": {"barrier for holes": {"bar": "missed, with an error in a change of 0.63 eV, where 0.5 was allowed and predicting no change gives 1.03", "least_change_taken_as_resolved": "0.65 eV"}}, "failed": {"barrier for electrons": "an error in a change of 1.63 eV, against a bar of 0.50 and 1.60 for predicting no change"}}, "known_limit": "Against 12 measured cases on GaN and SiC, ten of this method's conduction edges were within about 0.8 eV, as often high as low. MgO's was about 3 eV too low, and that of an oxide of Al and Ti 1.5 eV too high. So a change in the barrier for electrons between insulators was no better than predicting none.", "caveats": ["By our own rule, a cell is partly crystallised if its cations' strongest Bragg peak is over half a perfect crystal's. Glassy ones have 0.15 to 0.4 of it, and some lie between.", "The hybrid's gaps of these glasses can miss those of real films by about 2 eV either way. Silica's is 9.9 eV against a measured 8.9 (Afanas'ev and Stesmans, 2000), and MgO's barriers on GaN are 2.3 eV for holes and 0.1 for electrons, against a measured 1.2 and 2.8 (Supardan and colleagues, 2019)."], "quench_ps": 13.8, "partly_crystallised": false, "strongest_bragg_peak_of_the_cations": 0.222, "barriers_ev": {"electrons": -0.152, "holes": 1.977}, "r2scan_gap_at_one_k_point_ev": 1.837, "largest_force_left_ev_angstrom": 0.115, "structure_from_learned_potential": {"lattice_angstrom": [[9.228, 5.328, 0.0], [-9.228, 5.328, 0.0], [0.0, 0.0, 44.949]], "sites_fractional": [["Si", 0.9998, 0.4993, 0.6102], ["Si", 0.1609, 0.8293, 0.6116], ["Si", 0.0018, 0.0012, 0.6106], ["Si", 0.1675, 0.335, 0.6094], ["Si", 0.3328, 0.6674, 0.6079], ["Si", 0.3307, 0.1662, 0.6101], ["Si", 0.501, 0.5021, 0.6104], ["Si", 0.6653, 0.8305, 0.6104], ["Si", 0.499, 0.9995, 0.6095], ["Si", 0.6676, 0.3329, 0.609], ["Si", 0.8344, 0.6655, 0.6112], ["Si", 0.8313, 0.1672, 0.6103], ["C", 0.1651, 0.667, 0.5954], ["C", 0.3302, 0.9975, 0.5972], ["C", 0.1663, 0.1677, 0.5953], ["C", 0.3346, 0.5005, 0.5953], ["C", 0.5008, 0.8344, 0.5958], ["C", 0.4993, 0.3337, 0.5967], ["C", 0.6682, 0.666, 0.5962], ["C", 0.8327, 0.9996, 0.5972], ["C", 0.6649, 0.1652, 0.595], ["C", 0.834, 0.5001, 0.5959], ["C", 0.9984, 0.8331, 0.5964], ["C", 0.9992, 0.3327, 0.5961], ["Si", 0.1659, 0.6668, 0.5537], ["Si", 0.3323, 0.9992, 0.5543], ["Si", 0.1665, 0.1668, 0.5537], ["Si", 0.3336, 0.4997, 0.5535], ["Si", 0.5005, 0.8338, 0.5537], ["Si", 0.4997, 0.3335, 0.5541], ["Si", 0.6673, 0.6666, 0.5541], ["Si", 0.8333, 0.9999, 0.5544], ["Si", 0.6664, 0.1663, 0.5535], ["Si", 0.8336, 0.5003, 0.5539], ["Si", 0.9996, 0.8332, 0.5542], ["Si", 0.9997, 0.3332, 0.5539], ["C", 0.1667, 0.5, 0.5398], ["C", 0.3333, 0.8333, 0.5398], ["C", 0.1667, 1.0, 0.5398], ["C", 0.3333, 0.3333, 0.5398], ["C", 0.5, 0.6667, 0.5398], ["C", 0.5, 0.1667, 0.5398], ["C", 0.6667, 0.5, 0.5398], ["C", 0.8333, 0.8333, 0.5398], ["C", 0.6667, 1.0, 0.5398], ["C", 0.8333, 0.3333, 0.5398], ["C", 0.0, 0.6667, 0.5398], ["C", 0.0, 0.1667, 0.5398], ["Si", 0.1667, 0.5, 0.4976], ["Si", 0.3333, 0.8333, 0.4976], ["Si", 0.1667, 1.0, 0.4976], ["Si", 0.3333, 0.3333, 0.4976], ["Si", 0.5, 0.6667, 0.4976], ["Si", 0.5, 0.1667, 0.4976], ["Si", 0.6667, 0.5, 0.4976], ["Si", 0.8333, 0.8333, 0.4976], ["Si", 0.6667, 1.0, 0.4976], ["Si", 0.8333, 0.3333, 0.4976], ["Si", 0.0, 0.6667, 0.4976], ["Si", 0.0, 0.1667, 0.4976], ["C", 0.1667, 0.6667, 0.4836], ["C", 0.3333, 0.0, 0.4836], ["C", 0.1667, 0.1667, 0.4836], ["C", 0.3333, 0.5, 0.4836], ["C", 0.5, 0.8333, 0.4836], ["C", 0.5, 0.3333, 0.4836], ["C", 0.6667, 0.6667, 0.4836], ["C", 0.8333, 0.0, 0.4836], ["C", 0.6667, 0.1667, 0.4836], ["C", 0.8333, 0.5, 0.4836], ["C", 0.0, 0.8333, 0.4836], ["C", 0.0, 0.3333, 0.4836], ["Si", 0.1667, 0.6667, 0.4416], ["Si", 0.3333, 0.0, 0.4416], ["Si", 0.1667, 0.1667, 0.4416], ["Si", 0.3333, 0.5, 0.4416], ["Si", 0.5, 0.8333, 0.4416], ["Si", 0.5, 0.3333, 0.4416], ["Si", 0.6667, 0.6667, 0.4416], ["Si", 0.8333, 0.0, 0.4416], ["Si", 0.6667, 0.1667, 0.4416], ["Si", 0.8333, 0.5, 0.4416], ["Si", 0.0, 0.8333, 0.4416], ["Si", 0.0, 0.3333, 0.4416], ["C", 1.0, 0.5, 0.4277], ["C", 0.1667, 0.8333, 0.4277], ["C", 0.0, 0.0, 0.4277], ["C", 0.1667, 0.3333, 0.4277], ["C", 0.3333, 0.6667, 0.4277], ["C", 0.3333, 0.1667, 0.4277], ["C", 0.5, 0.5, 0.4277], ["C", 0.6667, 0.8333, 0.4277], ["C", 0.5, 1.0, 0.4277], ["C", 0.6667, 0.3333, 0.4277], ["C", 0.8333, 0.6667, 0.4277], ["C", 0.8333, 0.1667, 0.4277], ["Si", 1.0, 0.5, 0.3856], ["Si", 0.1667, 0.8333, 0.3856], ["Si", 0.0, 0.0, 0.3856], ["Si", 0.1667, 0.3333, 0.3856], ["Si", 0.3333, 0.6667, 0.3856], ["Si", 0.3333, 0.1667, 0.3856], ["Si", 0.5, 0.5, 0.3856], ["Si", 0.6667, 0.8333, 0.3856], ["Si", 0.5, 1.0, 0.3856], ["Si", 0.6667, 0.3333, 0.3856], ["Si", 0.8333, 0.6667, 0.3856], ["Si", 0.8333, 0.1667, 0.3856], ["C", 0.1667, 0.6667, 0.3716], ["C", 0.3333, 0.0, 0.3716], ["C", 0.1667, 0.1667, 0.3716], ["C", 0.3333, 0.5, 0.3716], ["C", 0.5, 0.8333, 0.3716], ["C", 0.5, 0.3333, 0.3716], ["C", 0.6667, 0.6667, 0.3716], ["C", 0.8333, 0.0, 0.3716], ["C", 0.6667, 0.1667, 0.3716], ["C", 0.8333, 0.5, 0.3716], ["C", 0.0, 0.8333, 0.3716], ["C", 0.0, 0.3333, 0.3716], ["H", 0.1667, 0.6667, 0.3478], ["H", 0.3333, 0.0, 0.3478], ["H", 0.1667, 0.1667, 0.3478], ["H", 0.3333, 0.5, 0.3478], ["H", 0.5, 0.8333, 0.3478], ["H", 0.5, 0.3333, 0.3478], ["H", 0.6667, 0.6667, 0.3478], ["H", 0.8333, 0.0, 0.3478], ["H", 0.6667, 0.1667, 0.3478], ["H", 0.8333, 0.5, 0.3478], ["H", 0.0, 0.8333, 0.3478], ["H", 0.0, 0.3333, 0.3478], ["Si", 0.003, 0.5069, 0.9993], ["Si", 0.1686, 0.8402, 0.9999], ["Si", 0.9997, 0.0039, 0.9986], ["Si", 0.1676, 0.3408, 0.0002], ["Si", 0.3328, 0.6714, 0.0027], ["Si", 0.3366, 0.1791, 0.9992], ["Si", 0.5013, 0.5091, 0.0021], ["Si", 0.664, 0.8391, 0.0023], ["Si", 0.495, 0.003, 0.9998], ["Si", 0.6673, 0.3411, 0.9999], ["Si", 0.8355, 0.68, 0.9986], ["Si", 0.8319, 0.1711, 0.9991], ["C", 0.1667, 0.6727, 0.0145], ["C", 0.3326, 0.0082, 0.0137], ["C", 0.1657, 0.1718, 0.0128], ["C", 0.3331, 0.5047, 0.0154], ["C", 0.4976, 0.8392, 0.0154], ["C", 0.5018, 0.3415, 0.0151], ["C", 0.6684, 0.6737, 0.015], ["C", 0.8344, 0.0059, 0.0135], ["C", 0.6653, 0.1702, 0.0129], ["C", 0.8362, 0.5091, 0.0124], ["C", 0.0029, 0.8404, 0.0137], ["C", 0.9984, 0.3372, 0.0136], ["Si", 0.1662, 0.6677, 0.0562], ["Si", 0.3332, 0.0016, 0.0557], ["Si", 0.1664, 0.1672, 0.0553], ["Si", 0.3331, 0.5003, 0.0567], ["Si", 0.4995, 0.8345, 0.0567], ["Si", 0.5002, 0.3344, 0.0563], ["Si", 0.6674, 0.6675, 0.0564], ["Si", 0.8341, 0.0015, 0.0558], ["Si", 0.6664, 0.1671, 0.0555], ["Si", 0.834, 0.502, 0.0552], ["Si", 0.0006, 0.8345, 0.0557], ["Si", 0.9993, 0.3336, 0.0557], ["C", 0.1667, 0.5, 0.0699], ["C", 0.3333, 0.8333, 0.0699], ["C", 0.1667, 1.0, 0.0699], ["C", 0.3333, 0.3333, 0.0699], ["C", 0.5, 0.6667, 0.0699], ["C", 0.5, 0.1667, 0.0699], ["C", 0.6667, 0.5, 0.0699], ["C", 0.8333, 0.8333, 0.0699], ["C", 0.6667, 1.0, 0.0699], ["C", 0.8333, 0.3333, 0.0699], ["C", 0.0, 0.6667, 0.0699], ["C", 0.0, 0.1667, 0.0699], ["Si", 0.1667, 0.5, 0.112], ["Si", 0.3333, 0.8333, 0.112], ["Si", 0.1667, 1.0, 0.112], ["Si", 0.3333, 0.3333, 0.112], ["Si", 0.5, 0.6667, 0.112], ["Si", 0.5, 0.1667, 0.112], ["Si", 0.6667, 0.5, 0.112], ["Si", 0.8333, 0.8333, 0.112], ["Si", 0.6667, 1.0, 0.112], ["Si", 0.8333, 0.3333, 0.112], ["Si", 0.0, 0.6667, 0.112], ["Si", 0.0, 0.1667, 0.112], ["C", 0.1667, 0.6667, 0.1261], ["C", 0.3333, 0.0, 0.1261], ["C", 0.1667, 0.1667, 0.1261], ["C", 0.3333, 0.5, 0.1261], ["C", 0.5, 0.8333, 0.1261], ["C", 0.5, 0.3333, 0.1261], ["C", 0.6667, 0.6667, 0.1261], ["C", 0.8333, 0.0, 0.1261], ["C", 0.6667, 0.1667, 0.1261], ["C", 0.8333, 0.5, 0.1261], ["C", 0.0, 0.8333, 0.1261], ["C", 0.0, 0.3333, 0.1261], ["Si", 0.1667, 0.6667, 0.1681], ["Si", 0.3333, 0.0, 0.1681], ["Si", 0.1667, 0.1667, 0.1681], ["Si", 0.3333, 0.5, 0.1681], ["Si", 0.5, 0.8333, 0.1681], ["Si", 0.5, 0.3333, 0.1681], ["Si", 0.6667, 0.6667, 0.1681], ["Si", 0.8333, 0.0, 0.1681], ["Si", 0.6667, 0.1667, 0.1681], ["Si", 0.8333, 0.5, 0.1681], ["Si", 0.0, 0.8333, 0.1681], ["Si", 0.0, 0.3333, 0.1681], ["C", 1.0, 0.5, 0.1819], ["C", 0.1667, 0.8333, 0.1819], ["C", 0.0, 0.0, 0.1819], ["C", 0.1667, 0.3333, 0.1819], ["C", 0.3333, 0.6667, 0.1819], ["C", 0.3333, 0.1667, 0.1819], ["C", 0.5, 0.5, 0.1819], ["C", 0.6667, 0.8333, 0.1819], ["C", 0.5, 1.0, 0.1819], ["C", 0.6667, 0.3333, 0.1819], ["C", 0.8333, 0.6667, 0.1819], ["C", 0.8333, 0.1667, 0.1819], ["Si", 1.0, 0.5, 0.2241], ["Si", 0.1667, 0.8333, 0.2241], ["Si", 0.0, 0.0, 0.2241], ["Si", 0.1667, 0.3333, 0.2241], ["Si", 0.3333, 0.6667, 0.2241], ["Si", 0.3333, 0.1667, 0.2241], ["Si", 0.5, 0.5, 0.2241], ["Si", 0.6667, 0.8333, 0.2241], ["Si", 0.5, 1.0, 0.2241], ["Si", 0.6667, 0.3333, 0.2241], ["Si", 0.8333, 0.6667, 0.2241], ["Si", 0.8333, 0.1667, 0.2241], ["C", 0.1667, 0.6667, 0.2381], ["C", 0.3333, 0.0, 0.2381], ["C", 0.1667, 0.1667, 0.2381], ["C", 0.3333, 0.5, 0.2381], ["C", 0.5, 0.8333, 0.2381], ["C", 0.5, 0.3333, 0.2381], ["C", 0.6667, 0.6667, 0.2381], ["C", 0.8333, 0.0, 0.2381], ["C", 0.6667, 0.1667, 0.2381], ["C", 0.8333, 0.5, 0.2381], ["C", 0.0, 0.8333, 0.2381], ["C", 0.0, 0.3333, 0.2381], ["H", 0.1667, 0.6667, 0.2619], ["H", 0.3333, 0.0, 0.2619], ["H", 0.1667, 0.1667, 0.2619], ["H", 0.3333, 0.5, 0.2619], ["H", 0.5, 0.8333, 0.2619], ["H", 0.5, 0.3333, 0.2619], ["H", 0.6667, 0.6667, 0.2619], ["H", 0.8333, 0.0, 0.2619], ["H", 0.6667, 0.1667, 0.2619], ["H", 0.8333, 0.5, 0.2619], ["H", 0.0, 0.8333, 0.2619], ["H", 0.0, 0.3333, 0.2619], ["O", 0.3548, 0.2111, 0.9637], ["O", 0.3018, 0.856, 0.8764], ["O", 0.9196, 0.2216, 0.8117], ["Al", 0.5802, 0.2978, 0.7822], ["Ta", 0.853, 0.5402, 0.8261], ["Ta", 0.9941, 0.66, 0.6753], ["O", 0.3781, 0.4845, 0.7463], ["O", 0.7711, 0.9231, 0.8221], ["Ta", 0.8924, 0.8551, 0.9293], ["Ta", 0.6559, 0.2426, 0.859], ["Ta", 0.6534, 0.1635, 0.6687], ["O", 0.6932, 0.3435, 0.8184], ["O", 0.7081, 0.1916, 0.8974], ["O", 0.1948, 0.6795, 0.916], ["O", 0.509, 0.5191, 0.647], ["O", 0.6646, 0.0837, 0.8393], ["O", 0.8841, 0.6945, 0.9081], ["O", 0.33, 0.6611, 0.6441], ["N", 0.274, 0.7027, 0.8289], ["Ta", 0.7156, 0.0707, 0.7954], ["Ta", 0.248, 0.1034, 0.8837], ["O", 0.9881, 0.5738, 0.7976], ["N", 0.0134, 0.5069, 0.6486], ["Ta", 0.0606, 0.2872, 0.7779], ["Ta", 0.6911, 0.5781, 0.8899], ["Ta", 0.8423, 0.0421, 0.7199], ["O", 0.7218, 0.1065, 0.7032], ["O", 0.6417, 0.8317, 0.9668], ["O", 0.7648, 0.6497, 0.817], ["O", 0.8269, 0.1713, 0.9619], ["N", 0.3452, 0.5548, 0.9132], ["O", 0.0013, 0.6908, 0.8519], ["Ta", 0.0366, 0.3202, 0.8494], ["Ta", 0.5019, 0.692, 0.9381], ["Ta", 0.8405, 0.1641, 0.9202], ["O", 0.0213, 0.0164, 0.6466], ["O", 0.167, 0.2151, 0.7607], ["N", 0.6386, 0.5644, 0.7069], ["Ta", 0.1784, 0.5211, 0.6687], ["Al", 0.5128, 0.3602, 0.9492], ["O", 0.3343, 0.6653, 0.966], ["O", 0.8411, 0.7161, 0.9635], ["O", 0.1815, 0.8432, 0.9632], ["O", 0.1371, 0.8085, 0.6477], ["N", 0.1295, 0.4794, 0.7671], ["O", 0.0225, 0.3342, 0.9122], ["O", 0.4767, 0.287, 0.7502], ["O", 0.4691, 0.1836, 0.8662], ["O", 0.9157, 0.3944, 0.8506], ["Ta", 0.3351, 0.6905, 0.8786], ["O", 0.0283, 0.5118, 0.9634], ["O", 0.5352, 0.801, 0.8663], ["O", 0.9647, 0.7669, 0.7074], ["O", 0.5274, 0.5233, 0.8619], ["O", 0.8887, 0.9307, 0.7491], ["O", 0.1541, 0.6552, 0.6962], ["Ta", 0.2011, 0.6773, 0.7891], ["O", 0.6673, 0.7071, 0.92], ["O", 0.5675, 0.422, 0.9136], ["N", 0.7235, 0.8443, 0.7033], ["O", 0.9886, 0.9942, 0.9622], ["O", 0.6173, 0.8817, 0.7795], ["O", 0.1819, 0.8451, 0.7975], ["O", 0.9223, 0.1401, 0.8678], ["Ta", 0.3257, 0.8882, 0.933], ["O", 0.4701, 0.8371, 0.9181], ["O", 0.7353, 0.4197, 0.759], ["O", 0.6713, 0.3226, 0.6452], ["Ta", 0.3857, 0.4123, 0.8337], ["O", 0.4528, 0.3243, 0.8097], ["O", 0.845, 0.659, 0.6477], ["O", 0.0041, 0.1214, 0.6978], ["O", 0.7764, 0.7835, 0.8687], ["O", 0.2661, 0.2762, 0.8686], ["Ta", 0.6679, 0.4045, 0.7196], ["O", 0.5684, 0.2287, 0.6982], ["O", 0.3437, 0.0538, 0.9157], ["O", 0.6853, 0.6667, 0.7635], ["O", 0.074, 0.9941, 0.9051], ["O", 0.3158, 0.1667, 0.6464], ["O", 0.1437, 0.4168, 0.7067], ["O", 0.501, 0.5152, 0.965], ["O", 0.3297, 0.7425, 0.7559], ["Ta", 0.6549, 0.7347, 0.7983], ["O", 0.6521, 0.8118, 0.6465], ["O", 0.1745, 0.3652, 0.9642], ["O", 0.6558, 0.3466, 0.9644], ["O", 0.4708, 0.5973, 0.8108], ["Ta", 0.1853, 0.8252, 0.8402], ["O", 0.2051, 0.4935, 0.8643], ["O", 0.7445, 0.4585, 0.8678], ["Ta", 0.1711, 0.1845, 0.6691], ["Ta", 0.1622, 0.4945, 0.9357], ["O", 0.1907, 0.0063, 0.8481], ["O", 0.4694, 0.985, 0.9636], ["Ta", 0.2776, 0.5681, 0.7324], ["O", 0.8613, 0.1561, 0.7599], ["O", 0.5085, 0.0092, 0.6469], ["O", 0.8151, 0.171, 0.6465], ["O", 0.8442, 0.4818, 0.6987], ["O", 0.1808, 0.3413, 0.817], ["O", 0.407, 0.6408, 0.696], ["O", 0.289, 0.2471, 0.7025], ["Al", 0.329, 0.2993, 0.7394], ["Ta", 0.7411, 0.9309, 0.8653], ["N", 0.1743, 0.3442, 0.6484], ["Ta", 0.8011, 0.7521, 0.727], ["Ta", 0.5769, 0.6649, 0.6778], ["N", 0.8055, 0.9774, 0.9117], ["O", 0.593, 0.1324, 0.7835]]}, "structure_after_r2scan": {"lattice_angstrom": [[9.228, 5.328, 0.0], [-9.228, 5.328, 0.0], [0.0, 0.0, 44.949]], "sites_fractional": [["Si", 0.9999, 0.4969, 0.6094], ["Si", 0.1607, 0.8273, 0.6109], ["Si", 0.0013, 0.999, 0.6101], ["Si", 0.1674, 0.3322, 0.6091], ["Si", 0.3324, 0.6649, 0.6077], ["Si", 0.3308, 0.1646, 0.6096], ["Si", 0.5011, 0.4995, 0.6097], ["Si", 0.665, 0.8277, 0.6103], ["Si", 0.4989, 0.9977, 0.6091], ["Si", 0.6673, 0.3304, 0.6087], ["Si", 0.8339, 0.6631, 0.6106], ["Si", 0.8311, 0.1649, 0.6097], ["C", 0.1656, 0.6653, 0.5952], ["C", 0.3302, 0.996, 0.5971], ["C", 0.166, 0.1656, 0.595], ["C", 0.3344, 0.4985, 0.5952], ["C", 0.5005, 0.8322, 0.5959], ["C", 0.4995, 0.3316, 0.5964], ["C", 0.6681, 0.6641, 0.5959], ["C", 0.8322, 0.9973, 0.5971], ["C", 0.6649, 0.1634, 0.5946], ["C", 0.8336, 0.4978, 0.5957], ["C", 0.9981, 0.8314, 0.5961], ["C", 0.9992, 0.3303, 0.5958], ["Si", 0.1661, 0.6666, 0.5536], ["Si", 0.3323, 0.9988, 0.5542], ["Si", 0.1664, 0.1666, 0.5535], ["Si", 0.3335, 0.4993, 0.5535], ["Si", 0.5004, 0.8334, 0.5537], ["Si", 0.4998, 0.3331, 0.5539], ["Si", 0.6673, 0.6663, 0.5539], ["Si", 0.8331, 0.9993, 0.5543], ["Si", 0.6664, 0.166, 0.5533], ["Si", 0.8336, 0.4998, 0.5538], ["Si", 0.9995, 0.8329, 0.5541], ["Si", 0.9997, 0.3327, 0.5538], ["C", 0.1667, 0.5, 0.5398], ["C", 0.3333, 0.8333, 0.5398], ["C", 0.1667, 1.0, 0.5398], ["C", 0.3333, 0.3333, 0.5398], ["C", 0.5, 0.6667, 0.5398], ["C", 0.5, 0.1667, 0.5398], ["C", 0.6667, 0.5, 0.5398], ["C", 0.8333, 0.8333, 0.5398], ["C", 0.6667, 1.0, 0.5398], ["C", 0.8333, 0.3333, 0.5398], ["C", 0.0, 0.6667, 0.5398], ["C", 0.0, 0.1667, 0.5398], ["Si", 0.1667, 0.5, 0.4976], ["Si", 0.3333, 0.8333, 0.4976], ["Si", 0.1667, 1.0, 0.4976], ["Si", 0.3333, 0.3333, 0.4976], ["Si", 0.5, 0.6667, 0.4976], ["Si", 0.5, 0.1667, 0.4976], ["Si", 0.6667, 0.5, 0.4976], ["Si", 0.8333, 0.8333, 0.4976], ["Si", 0.6667, 1.0, 0.4976], ["Si", 0.8333, 0.3333, 0.4976], ["Si", 0.0, 0.6667, 0.4976], ["Si", 0.0, 0.1667, 0.4976], ["C", 0.1667, 0.6667, 0.4836], ["C", 0.3333, 0.0, 0.4836], ["C", 0.1667, 0.1667, 0.4836], ["C", 0.3333, 0.5, 0.4836], ["C", 0.5, 0.8333, 0.4836], ["C", 0.5, 0.3333, 0.4836], ["C", 0.6667, 0.6667, 0.4836], ["C", 0.8333, 0.0, 0.4836], ["C", 0.6667, 0.1667, 0.4836], ["C", 0.8333, 0.5, 0.4836], ["C", 0.0, 0.8333, 0.4836], ["C", 0.0, 0.3333, 0.4836], ["Si", 0.1667, 0.6667, 0.4416], ["Si", 0.3333, 0.0, 0.4416], ["Si", 0.1667, 0.1667, 0.4416], ["Si", 0.3333, 0.5, 0.4416], ["Si", 0.5, 0.8333, 0.4416], ["Si", 0.5, 0.3333, 0.4416], ["Si", 0.6667, 0.6667, 0.4416], ["Si", 0.8333, 0.0, 0.4416], ["Si", 0.6667, 0.1667, 0.4416], ["Si", 0.8333, 0.5, 0.4416], ["Si", 0.0, 0.8333, 0.4416], ["Si", 0.0, 0.3333, 0.4416], ["C", 1.0, 0.5, 0.4277], ["C", 0.1667, 0.8333, 0.4277], ["C", 0.0, 0.0, 0.4277], ["C", 0.1667, 0.3333, 0.4277], ["C", 0.3333, 0.6667, 0.4277], ["C", 0.3333, 0.1667, 0.4277], ["C", 0.5, 0.5, 0.4277], ["C", 0.6667, 0.8333, 0.4277], ["C", 0.5, 1.0, 0.4277], ["C", 0.6667, 0.3333, 0.4277], ["C", 0.8333, 0.6667, 0.4277], ["C", 0.8333, 0.1667, 0.4277], ["Si", 1.0, 0.5, 0.3856], ["Si", 0.1667, 0.8333, 0.3856], ["Si", 0.0, 0.0, 0.3856], ["Si", 0.1667, 0.3333, 0.3856], ["Si", 0.3333, 0.6667, 0.3856], ["Si", 0.3333, 0.1667, 0.3856], ["Si", 0.5, 0.5, 0.3856], ["Si", 0.6667, 0.8333, 0.3856], ["Si", 0.5, 1.0, 0.3856], ["Si", 0.6667, 0.3333, 0.3856], ["Si", 0.8333, 0.6667, 0.3856], ["Si", 0.8333, 0.1667, 0.3856], ["C", 0.1667, 0.6667, 0.3716], ["C", 0.3333, 0.0, 0.3716], ["C", 0.1667, 0.1667, 0.3716], ["C", 0.3333, 0.5, 0.3716], ["C", 0.5, 0.8333, 0.3716], ["C", 0.5, 0.3333, 0.3716], ["C", 0.6667, 0.6667, 0.3716], ["C", 0.8333, 0.0, 0.3716], ["C", 0.6667, 0.1667, 0.3716], ["C", 0.8333, 0.5, 0.3716], ["C", 0.0, 0.8333, 0.3716], ["C", 0.0, 0.3333, 0.3716], ["H", 0.1667, 0.6667, 0.3478], ["H", 0.3333, 0.0, 0.3478], ["H", 0.1667, 0.1667, 0.3478], ["H", 0.3333, 0.5, 0.3478], ["H", 0.5, 0.8333, 0.3478], ["H", 0.5, 0.3333, 0.3478], ["H", 0.6667, 0.6667, 0.3478], ["H", 0.8333, 0.0, 0.3478], ["H", 0.6667, 0.1667, 0.3478], ["H", 0.8333, 0.5, 0.3478], ["H", 0.0, 0.8333, 0.3478], ["H", 0.0, 0.3333, 0.3478], ["Si", 0.0027, 0.5023, 0.9991], ["Si", 0.1685, 0.8356, 0.0], ["Si", 0.9998, 0.9991, 0.9985], ["Si", 0.1679, 0.3362, 0.0005], ["Si", 0.3329, 0.6674, 0.0025], ["Si", 0.3361, 0.1736, 0.999], ["Si", 0.5014, 0.5042, 0.0023], ["Si", 0.6641, 0.8343, 0.002], ["Si", 0.4962, 0.9989, 0.0002], ["Si", 0.668, 0.3367, 1.0], ["Si", 0.8352, 0.6743, 0.9991], ["Si", 0.8323, 0.1668, 0.9994], ["C", 0.1667, 0.6685, 0.0142], ["C", 0.3331, 0.0041, 0.0135], ["C", 0.1657, 0.1676, 0.0126], ["C", 0.3335, 0.5012, 0.0152], ["C", 0.4983, 0.8351, 0.0152], ["C", 0.5017, 0.3372, 0.0149], ["C", 0.6681, 0.6694, 0.0149], ["C", 0.8342, 0.0016, 0.0132], ["C", 0.666, 0.1668, 0.0129], ["C", 0.8364, 0.5048, 0.0124], ["C", 0.0029, 0.8362, 0.0137], ["C", 0.9987, 0.3335, 0.0134], ["Si", 0.1662, 0.6669, 0.0561], ["Si", 0.3331, 0.0009, 0.0557], ["Si", 0.1662, 0.1663, 0.0554], ["Si", 0.3332, 0.4998, 0.0567], ["Si", 0.4994, 0.8337, 0.0566], ["Si", 0.5002, 0.3338, 0.0563], ["Si", 0.6672, 0.6668, 0.0564], ["Si", 0.8339, 0.0005, 0.0557], ["Si", 0.6664, 0.1664, 0.0556], ["Si", 0.8342, 0.5012, 0.0553], ["Si", 0.0007, 0.8339, 0.0557], ["Si", 0.9994, 0.333, 0.0557], ["C", 0.1667, 0.5, 0.0699], ["C", 0.3333, 0.8333, 0.0699], ["C", 0.1667, 1.0, 0.0699], ["C", 0.3333, 0.3333, 0.0699], ["C", 0.5, 0.6667, 0.0699], ["C", 0.5, 0.1667, 0.0699], ["C", 0.6667, 0.5, 0.0699], ["C", 0.8333, 0.8333, 0.0699], ["C", 0.6667, 1.0, 0.0699], ["C", 0.8333, 0.3333, 0.0699], ["C", 0.0, 0.6667, 0.0699], ["C", 0.0, 0.1667, 0.0699], ["Si", 0.1667, 0.5, 0.112], ["Si", 0.3333, 0.8333, 0.112], ["Si", 0.1667, 1.0, 0.112], ["Si", 0.3333, 0.3333, 0.112], ["Si", 0.5, 0.6667, 0.112], ["Si", 0.5, 0.1667, 0.112], ["Si", 0.6667, 0.5, 0.112], ["Si", 0.8333, 0.8333, 0.112], ["Si", 0.6667, 1.0, 0.112], ["Si", 0.8333, 0.3333, 0.112], ["Si", 0.0, 0.6667, 0.112], ["Si", 0.0, 0.1667, 0.112], ["C", 0.1667, 0.6667, 0.1261], ["C", 0.3333, 0.0, 0.1261], ["C", 0.1667, 0.1667, 0.1261], ["C", 0.3333, 0.5, 0.1261], ["C", 0.5, 0.8333, 0.1261], ["C", 0.5, 0.3333, 0.1261], ["C", 0.6667, 0.6667, 0.1261], ["C", 0.8333, 0.0, 0.1261], ["C", 0.6667, 0.1667, 0.1261], ["C", 0.8333, 0.5, 0.1261], ["C", 0.0, 0.8333, 0.1261], ["C", 0.0, 0.3333, 0.1261], ["Si", 0.1667, 0.6667, 0.1681], ["Si", 0.3333, 0.0, 0.1681], ["Si", 0.1667, 0.1667, 0.1681], ["Si", 0.3333, 0.5, 0.1681], ["Si", 0.5, 0.8333, 0.1681], ["Si", 0.5, 0.3333, 0.1681], ["Si", 0.6667, 0.6667, 0.1681], ["Si", 0.8333, 0.0, 0.1681], ["Si", 0.6667, 0.1667, 0.1681], ["Si", 0.8333, 0.5, 0.1681], ["Si", 0.0, 0.8333, 0.1681], ["Si", 0.0, 0.3333, 0.1681], ["C", 1.0, 0.5, 0.1819], ["C", 0.1667, 0.8333, 0.1819], ["C", 0.0, 0.0, 0.1819], ["C", 0.1667, 0.3333, 0.1819], ["C", 0.3333, 0.6667, 0.1819], ["C", 0.3333, 0.1667, 0.1819], ["C", 0.5, 0.5, 0.1819], ["C", 0.6667, 0.8333, 0.1819], ["C", 0.5, 1.0, 0.1819], ["C", 0.6667, 0.3333, 0.1819], ["C", 0.8333, 0.6667, 0.1819], ["C", 0.8333, 0.1667, 0.1819], ["Si", 1.0, 0.5, 0.2241], ["Si", 0.1667, 0.8333, 0.2241], ["Si", 0.0, 0.0, 0.2241], ["Si", 0.1667, 0.3333, 0.2241], ["Si", 0.3333, 0.6667, 0.2241], ["Si", 0.3333, 0.1667, 0.2241], ["Si", 0.5, 0.5, 0.2241], ["Si", 0.6667, 0.8333, 0.2241], ["Si", 0.5, 1.0, 0.2241], ["Si", 0.6667, 0.3333, 0.2241], ["Si", 0.8333, 0.6667, 0.2241], ["Si", 0.8333, 0.1667, 0.2241], ["C", 0.1667, 0.6667, 0.2381], ["C", 0.3333, 0.0, 0.2381], ["C", 0.1667, 0.1667, 0.2381], ["C", 0.3333, 0.5, 0.2381], ["C", 0.5, 0.8333, 0.2381], ["C", 0.5, 0.3333, 0.2381], ["C", 0.6667, 0.6667, 0.2381], ["C", 0.8333, 0.0, 0.2381], ["C", 0.6667, 0.1667, 0.2381], ["C", 0.8333, 0.5, 0.2381], ["C", 0.0, 0.8333, 0.2381], ["C", 0.0, 0.3333, 0.2381], ["H", 0.1667, 0.6667, 0.2619], ["H", 0.3333, 0.0, 0.2619], ["H", 0.1667, 0.1667, 0.2619], ["H", 0.3333, 0.5, 0.2619], ["H", 0.5, 0.8333, 0.2619], ["H", 0.5, 0.3333, 0.2619], ["H", 0.6667, 0.6667, 0.2619], ["H", 0.8333, 0.0, 0.2619], ["H", 0.6667, 0.1667, 0.2619], ["H", 0.8333, 0.5, 0.2619], ["H", 0.0, 0.8333, 0.2619], ["H", 0.0, 0.3333, 0.2619], ["O", 0.3542, 0.2017, 0.9634], ["O", 0.3033, 0.8392, 0.8742], ["O", 0.9252, 0.1992, 0.8127], ["Al", 0.5825, 0.2787, 0.7822], ["Ta", 0.8577, 0.5189, 0.8257], ["Ta", 0.9946, 0.6554, 0.6741], ["O", 0.3866, 0.4562, 0.7455], ["O", 0.776, 0.9054, 0.8228], ["Ta", 0.896, 0.8423, 0.9299], ["Ta", 0.6585, 0.2242, 0.8596], ["Ta", 0.6544, 0.1588, 0.6682], ["O", 0.6953, 0.3226, 0.8189], ["O", 0.7122, 0.1747, 0.8978], ["O", 0.1978, 0.6689, 0.9154], ["O", 0.5089, 0.5127, 0.6464], ["O", 0.6673, 0.0667, 0.8395], ["O", 0.8866, 0.6778, 0.909], ["O", 0.328, 0.6554, 0.644], ["N", 0.2759, 0.6861, 0.8275], ["Ta", 0.7205, 0.0539, 0.7961], ["Ta", 0.2514, 0.0815, 0.8833], ["O", 0.9868, 0.5466, 0.7963], ["N", 0.0137, 0.5016, 0.6478], ["Ta", 0.0649, 0.2642, 0.779], ["Ta", 0.6978, 0.5605, 0.8906], ["Ta", 0.8397, 0.0326, 0.7197], ["O", 0.7203, 0.0981, 0.7031], ["O", 0.6431, 0.8222, 0.9662], ["O", 0.7682, 0.627, 0.816], ["O", 0.8292, 0.1639, 0.962], ["N", 0.345, 0.5414, 0.9135], ["O", 0.0025, 0.6722, 0.8512], ["Ta", 0.0441, 0.3023, 0.8504], ["Ta", 0.5045, 0.6782, 0.9384], ["Ta", 0.8458, 0.1516, 0.9208], ["O", 0.02, 0.0127, 0.6463], ["O", 0.1687, 0.1892, 0.762], ["N", 0.6451, 0.5566, 0.7063], ["Ta", 0.1776, 0.5168, 0.6687], ["Al", 0.5123, 0.35, 0.9496], ["O", 0.3332, 0.6602, 0.9653], ["O", 0.8391, 0.7048, 0.9636], ["O", 0.1814, 0.8353, 0.9631], ["O", 0.1348, 0.8044, 0.6471], ["N", 0.1406, 0.4571, 0.7677], ["O", 0.0256, 0.3238, 0.9113], ["O", 0.4762, 0.2572, 0.7502], ["O", 0.4704, 0.1614, 0.8657], ["O", 0.9274, 0.3807, 0.8498], ["Ta", 0.3398, 0.6774, 0.8786], ["O", 0.026, 0.5031, 0.9629], ["O", 0.5389, 0.7823, 0.8661], ["O", 0.9672, 0.7592, 0.7069], ["O", 0.5379, 0.5054, 0.8615], ["O", 0.8952, 0.9235, 0.7481], ["O", 0.154, 0.6519, 0.6944], ["Ta", 0.2025, 0.6566, 0.7882], ["O", 0.666, 0.6918, 0.9188], ["O", 0.5676, 0.4058, 0.9136], ["N", 0.7283, 0.8357, 0.7026], ["O", 0.9907, 0.9861, 0.9619], ["O", 0.623, 0.8654, 0.7804], ["O", 0.1752, 0.8206, 0.796], ["O", 0.9258, 0.121, 0.8681], ["Ta", 0.3293, 0.8733, 0.9344], ["O", 0.4729, 0.8233, 0.9175], ["O", 0.735, 0.4099, 0.7597], ["O", 0.6705, 0.3173, 0.6448], ["Ta", 0.3914, 0.3953, 0.8342], ["O", 0.4556, 0.3069, 0.8095], ["O", 0.8426, 0.6539, 0.6472], ["O", 0.9993, 0.1188, 0.6973], ["O", 0.783, 0.7646, 0.8682], ["O", 0.2716, 0.256, 0.869], ["Ta", 0.6727, 0.3954, 0.7197], ["O", 0.5682, 0.2235, 0.6975], ["O", 0.3488, 0.0352, 0.9154], ["O", 0.6865, 0.6579, 0.7635], ["O", 0.0769, 0.9735, 0.9048], ["O", 0.3157, 0.1656, 0.6457], ["O", 0.1481, 0.4129, 0.7068], ["O", 0.5009, 0.5073, 0.9648], ["O", 0.336, 0.7198, 0.7558], ["Ta", 0.6579, 0.7158, 0.7995], ["O", 0.6527, 0.806, 0.6464], ["O", 0.1763, 0.3579, 0.9641], ["O", 0.6573, 0.3403, 0.9644], ["O", 0.4703, 0.576, 0.8104], ["Ta", 0.185, 0.8077, 0.8386], ["O", 0.2197, 0.4794, 0.8635], ["O", 0.7507, 0.4386, 0.8685], ["Ta", 0.1691, 0.1775, 0.6687], ["Ta", 0.1618, 0.485, 0.9361], ["O", 0.1926, 0.9898, 0.8469], ["O", 0.4742, 0.977, 0.9638], ["Ta", 0.2907, 0.5462, 0.733], ["O", 0.8645, 0.1428, 0.7607], ["O", 0.5085, 0.0066, 0.6464], ["O", 0.8158, 0.1681, 0.646], ["O", 0.8464, 0.4707, 0.6986], ["O", 0.184, 0.3182, 0.8179], ["O", 0.4125, 0.6276, 0.6962], ["O", 0.2809, 0.2242, 0.703], ["Al", 0.3275, 0.2674, 0.7399], ["Ta", 0.7465, 0.9109, 0.866], ["N", 0.1737, 0.3392, 0.6482], ["Ta", 0.8058, 0.7449, 0.7272], ["Ta", 0.5828, 0.6563, 0.6772], ["N", 0.8113, 0.963, 0.9119], ["O", 0.599, 0.1157, 0.7833]]}, "definitions": "The barrier for holes is the channel's valence edge less the insulator's, and that for electrons is the insulator's conduction edge less the channel's. By our own rule, the glass's valence edge passes over one filled level for every 20 anions, which in oxides usually puts it 0.2 to 0.7 eV under the highest, and with nitrogen can put it further. Its conduction edge passes over up to as many empty levels that are spread over fewer than ten atoms.", "run_times": ["r²SCAN and HSE06 on the channel's crystal (8 atoms): 8 s on 16 vCPUs (Intel Xeon).", "melt, quench and vibrations of the glass with PET-MAD, 6 runs (102 atoms): 1,990 to 2,367 s each on 4 vCPUs (AMD EPYC).", "r²SCAN relaxation of the glass in the DFT code, 6 runs (102 atoms): 331 to 698 s each on 16 vCPUs (Intel Xeon).", "levels of the glass in the DFT code, once with HSE06 and twice with dielectric-dependent PBE0, 6 runs (102 atoms): 320 to 874 s each on 16 vCPUs (Intel Xeon).", "melt and quench of the insulator on the channel with PET-MAD, 10 runs (278 atoms): 558 to 1,229 s each on 16 vCPUs (AMD EPYC, Intel Xeon).", "r²SCAN relaxation of the stack in the DFT code, 10 runs (374 atoms): 232 to 810 s each on 16 vCPUs (Intel Xeon)."]}